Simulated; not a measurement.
{"formula": "InP", "space_group": "F-43m", "property": "point defect", "of": {"defect": "Fe on In's site"}, "method": {"name": "HSE06 supercell at one k-point, with the atoms relaxed from where r²SCAN+rVV10 left them after a search in PBEsol, and corrected for its size, with r²SCAN+rVV10's changes of energy in a larger supercell of 128 atoms", "program": "VASP 6.6.1, with our DFT code for the band gap and the permittivities, our DFT code for the step to the valence-band top, and pydefect 0.10.1 for the correction", "known_error": "Twelve levels of V to Ni in five semiconductors, none an oxide or halide, lay 0.2 eV too near the valence band on average and up to 0.75; those tests had no larger supercell and no relaxation in the hybrid. This method failed a later check on 3d metals on a host atom's site, though it would have passed without the cases in Ge. It missed 10 of 29 measured levels, and we allowed at most a fifth. With each missed one put at a band edge, it was off by 22% of the gap on average, and a guess of mid-gap by 22%. That leaves out 16 more, which it hadn't settled or hadn't been run for. Of the 14 in hosts other than Ge it missed 1, and was off by 9%, against that guess's 22%. Any check of this hybrid's levels against measurement, here or in the notes, used r²SCAN's step from the supercell's highest filled level to the valence-band top. None was repeated with the hybrid's own step, which is used here. That step is calculated in our DFT code, and is taken to be the same in VASP."}, "notes": ["Charges from +1 to −3 were calculated, in a supercell of 54 atoms whose images lie 12.5 Å apart. There, at one mean-value k-point, away from Γ, VASP relaxed 23 defect structures with PBEsol, and then, with r²SCAN+rVV10, the best at each charge that the defect held. A relaxation stops, often at its first step in the second functional, once it is predicted to gain under 4 meV more in the first or 8 meV in the second, and that gain is counted. One that runs out of steps may have up to 50 meV left. The size correction (after Kumagai and Oba) uses a static permittivity of 12.5.", "Where Fe has a partly filled d or f shell, its levels are less sure, since its starting structures and spins are r²SCAN's, and a hybrid too can misplace such a shell.", "Only the nearest neighbours are listed, so longer bonds may be left out."], "caution": "The crystal's structure or ground state is in some doubt; see the notes after the results.", "structure": {"cell": {"a": 5.886}, "sites": [["In", "4a", 0, 0, 0], ["P", "4c", 0.25, 0.25, 0.25]], "relaxed_in": "r²SCAN+rVV10", "starting_structure": "a measured one from the Crystallography Open Database"}, "values": {"host_band_gap_eV": 1.42, "stable_charges": [0, -1], "transition_levels": [{"charges": "0/-1", "above_valence_band_eV": 0.58, "below_conduction_band_eV": 0.84}], "capture_of_a_carrier": {"charge_before": 0, "captures": "electron", "zero_phonon_line_eV": 0.84, "relaxation_energy_eV": 0.15, "mean_phonon_energy_meV": 32, "huang_rhys_factor": null, "classical_barrier_to_nonradiative_capture_eV": null, "emission_peak_if_radiative_eV": 0.69, "emission_width_at_300_K_eV": 0.22}}, "measured": ["Measured on InP (F-43m): defect level above the valence band 0.7 eV (for Fe, deep acceptor).", "Measured on InP (F-43m): defect level above the valence band 650 meV, or 0.65 eV (for Fe, acceptor).", "Measured on InP (F-43m): defect level below the conduction band 0.63 eV (for Fe, deep acceptor, Fe3+ on In site).", "Measured on InP (F-43m): defect level below the conduction band 0.65 eV (for Fe, deep acceptor, approximate).", "Measured on InP (F-43m): defect level below the conduction band 0.65 eV (for Fe, deep acceptor)."], "ground_state": {"method": "r²SCAN+rVV10", "program": "our DFT code", "energy_above_hull_meV_per_atom": 0, "magnetic_order": "none"}, "notes_on_the_results": {"notes": ["VASP then relaxed the perfect cell and five of the defect's structures in HSE06, on the same lattice but without dispersion forces. The perfect cell's atoms hardly moved. The valence-band top is the perfect cell's highest level, moved by HSE06's own step from its k-point to the true top, and the gap of 1.4 eV is HSE06's by our DFT code. The step from the perfect cell's highest filled level to the valence-band top is 0.14 eV, by two HSE06 runs in our DFT code on r²SCAN+rVV10's structures: the perfect supercell at its one k-point, and the crystal's own cell on a k-mesh. Having only one k-point shifts that level, usually downwards through the exact exchange, and counting the step from it cancels that error.", "With r²SCAN+rVV10, VASP also relaxed the states that are stable or nearly so in a larger supercell, of 128 atoms whose images lie 16.6 Å apart, and corrected them likewise. That changed their energies by −0.03 eV at 0 and −0.01 eV at −1. HSE06 wasn't run in that cell, and its energies at those charges are given the same changes.", "As the Fermi level rises through the gap, the defect's charge goes from 0 to −1. (0/−1) lies 0.58 eV above the valence-band top and 0.84 eV below the conduction-band bottom. No positive state was found to be stable in the gap.", "Counting from the valence-band top, the study from r²SCAN+rVV10's energies, in the same gap, has (0/−1) at 0.92 eV.", "At a charge of −1, with four unpaired electrons and 96% of the atoms' spin on one Fe, it has 4 P at 2.41 Å, where In had 4 P at 2.55 Å. At a charge of 0, with five unpaired electrons and 87% of the atoms' spin on one Fe, it has 4 P at 2.39 Å, where In had 4 P at 2.55 Å.", "In HSE06 some of the charge is in a band at a charge of −3, so that state is left out.", "The defect's own relaxation in HSE06 gained 0.18 eV at +1, 0.05 eV at 0, 0.05 eV at −1 and 0.04 eV at −2.", "At a charge of 0 the defect can capture an electron from the conduction-band bottom, which frees 0.84 eV. The atoms then move, by 1.1 amu^½ Å in mass-weighted distance, and give 0.15 eV to phonons, so the emission peaks at 0.69 eV. Of that relaxation, 0.04 eV is the correction for the cell's size, mostly for the ions' polarisation beyond it. The motion and its forces are only those within the cell. By the forces that set off that motion, the phonons' mean energy is 32 meV. That makes the band 0.16 eV wide at half its height in the cold, and 0.22 eV at 300 K. The classical barrier to capture and the Huang–Rhys factor are too sensitive to the small forces that were left on the initial structure to be given. Any error in HSE06's gap passes into these energies. Stiff modes rule the phonons' mean energy, so a Huang–Rhys factor made from it would be a lower bound. This isn't the light of a transition within Fe's own d or f shells, which wasn't calculated. In our one test, HSE06 put the emission of C in GaN 0.6 eV too low.", "The remaining notes are on the crystal's structure and ground state.", "At its size, the gap in r²SCAN+rVV10 is typically 20 to 40% too narrow, by our tests, and can be under half the real one."]}, "run_times": {"this_property": ["Our DFT code, r²SCAN single point, 2 runs (2 atoms): 2 s (6×6×6 k-mesh) and 3 s (9×9×9 k-mesh) on 4 vCPUs (Intel Xeon).", "Our DFT code, r²SCAN single point with band energies, 3 runs (2 atoms): from 4 s (7×7×7 k-mesh, bands at 4 k-points) to 7 s (6×6×6 k-mesh, bands at 45 k-points) on 4 vCPUs, summing to 17 s.", "Our DFT code, HSE06 single point with band energies (2 atoms, 7×7×7 k-mesh, bands at 2 k-points): 11 s on 16 vCPUs (AMD EPYC).", "Our DFT code, r²SCAN DFPT Γ-point phonons, permittivity and Born charges with their ground state (2 atoms, 432 k-points, 2,000-point k-mesh for the density and further k-points of its own for the field's response): 14 s on 4 vCPUs (AMD EPYC).", "pydefect, finite-size charge corrections, 32 runs: 2 to 3 s each on 4 vCPUs (Intel Xeon), summing to 67 s.", "Our DFT code, HSE06 single point of the perfect supercell for the step to the valence-band top (54 atoms, 1 k-point): 23 s on 16 vCPUs (Intel Xeon).", "Our DFT code, HSE06 single point with band edges for the step to the valence-band top (2 atoms, 576 k-points): 11 s on 16 vCPUs (Intel Xeon).", "Its runs, timed or not, include those on the perfect crystal, and the semilocal search for the defect's structures."]}}